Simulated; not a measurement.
{"formula": "NdScO3", "space_group": "Pnma", "property": "the electronic and static permittivities, Born charges and optical vibrations at Γ", "method": {"name": "the dielectric response, starting from the crystal as relaxed in B3LYP", "program": "our DFT code", "run_in": "B3LYP", "by_quantity": ["birefringence: B3LYP, of the electrons alone, at long wavelengths; in size", "refractive index: B3LYP, of the electrons alone, at long wavelengths"], "in_general": "Perturbation theory gives the electronic permittivity and, except in most magnets, the Born charges. Where it can't take the ground state's functional, another stands in. Harmonic vibrations give the ions' part. Against measurements, r²SCAN's electronic permittivity was typically 5% off (HSE06's 2%), at worst 31% high or 66% low, and the top frequency 3%. Across 120 crystals, r²SCAN's static permittivity was typically 4% off below 20, and 21% above. Our DFT code gives the electrons' response and force constants. A repeat uses VASP. Our own scripts take slopes where runs give only forces or Berry phases, impose symmetry and sum rules, find the modes, and apply Gonze and Lee's formulas.", "caveats": ["Our DFT code calculated the response to a field and the vibrations at Γ by perturbation theory in B3LYP, for the relaxed crystal. The force constants come from a coarser k-mesh than usual, and are corrected by the change that r²SCAN shows between the two. The field's k-mesh was a little too coarse. So the response is corrected by two thirds of the change that r²SCAN shows from that mesh to a converged one, since HSE06's electronic permittivity changed by about that share in our tests.", "Our PAW files hold the 4f electrons of Nd in the core, as those of a trivalent ion, so its 4f moments and levels are left out unless a method treats that shell by name."]}, "structure": {"cell": {"a": 5.841, "b": 8.09, "c": 5.614}, "sites": [["Nd", "4c", 0.0561, 0.25, 0.4842], ["Sc", "4a", 0, 0, 0], ["O", "4c", 0.4583, 0.25, 0.6095], ["O", "8d", 0.2003, 0.5579, 0.6996]], "relaxed_in": "B3LYP", "starting_structure": "a measured one from the Crystallography Open Database"}, "values": {"electronic_permittivity": 4.23, "static_permittivity": 24.7, "refractive_index": 2.058, "birefringence": 0.049, "lowest_optical_vibration_at_Γ_in_cm⁻¹": 89, "highest_vibration_at_Γ_without_the_longitudinal_shift_in_cm⁻¹": 656, "highest_vibration_at_Γ_with_the_longitudinal_shift_in_cm⁻¹": 656}, "notes_on_the_results": {"notes": ["Our DFT code calculated the response to a field and the vibrations at Γ by perturbation theory in B3LYP, for the relaxed crystal. The force constants come from a coarser k-mesh than usual, and are corrected by the change that r²SCAN shows between the two. The field's k-mesh was a little too coarse. So the response is corrected by two thirds of the change that r²SCAN shows from that mesh to a converged one, since HSE06's electronic permittivity changed by about that share in our tests. Uncorrected, its mean is 4.21.", "Electronic permittivity ε∞, with the ions held: 4.27 along a, 4.11 along b and 4.32 along c, with a mean of 4.23. Well below the gap and above the vibrations, the mean gives a refractive index of 2.058, and the birefringence is 0.049.", "Born charges in e, as means over directions: Nd +3.92, Sc +3.93, O1 −2.63 (principal values −3.06, −2.84 and −1.99), O2 −2.61 (principal values −3.23, −2.44 and −2.16).", "Static permittivity, with the ions free and the cell held: 22.2 along a, 26.2 along b and 25.7 along c, with a mean of 24.7. Of the 20.5 that the ions add to the mean, 4.14 comes from the vibration at 139 cm⁻¹ (kinetic energy 65% O, 23% Nd and 12% Sc), 3.64 from that at 167 cm⁻¹ (54% O, 31% Nd and 15% Sc) and 2.15 from that at 192 cm⁻¹ (41% O, 36% Nd and 24% Sc). The lowest vibration that adds 0.1 or more is at 104 cm⁻¹ (82% Nd and 14% Sc), and adds 0.17. The polar vibrations' mean frequency, weighted by what each adds and taken over inverse squares, is 194 cm⁻¹.", "Optical vibrations at Γ, without the longitudinal shift, run from 89 to 656 cm⁻¹, and number 57. The lowest one's kinetic energy is 82% Nd and 12% O, and the highest one's 100% O. With the field that a long polar wave brings, the polar vibrations reach 655 cm⁻¹ at most, so the highest frequency is still the 656 of one that isn't polar."]}, "run_times": {"this_calculation": ["Our DFT code, B3LYP DFPT Γ-point phonons with their ground state (20 atoms, 18 k-points): 17 min on 16 vCPUs (Intel Xeon).", "Our DFT code, r²SCAN DFPT Γ-point phonons with their ground state, 2 runs (20 atoms): 84 s (18 k-points) and 2.5 min (36 k-points) on 16 vCPUs (AMD EPYC).", "Our DFT code, B3LYP single point (20 atoms, 12 k-points): 37 s on 16 vCPUs (Intel Xeon).", "Our DFT code, B3LYP DFPT permittivity and Born charges with their ground state (20 atoms, 12 k-points): 3.0 min on 16 vCPUs (AMD EPYC).", "Our DFT code, r²SCAN DFPT permittivity and Born charges with their ground state (20 atoms, 12 k-points): 2.0 min on 4 vCPUs (Intel Xeon).", "Our DFT code, r²SCAN DFPT permittivity and Born charges with their ground state (20 atoms, 36 k-points, 144-point k-mesh for the field's response in a reduced basis): 2.1 min on 16 vCPUs (Intel Xeon).", "Together these used 7.2 vCPU-hours."]}}